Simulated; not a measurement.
{"reaction": "[VO₃Cl]²⁻ + H₂O + H⁺ + e⁻ ⇌ [VOCl(OH)₃]²⁻", "what": "Reduction of V(V) with 1 × chloride, at a net charge of −2, to V(IV), with a proton for each electron", "ligand": {"name": "chloride", "as_a_neutral_molecule": "HCl", "SMILES_without_its_movable_protons,_and_with_its_donors_numbered": "[Cl-:1]"}, "about": "An equilibrium in water at 25 °C and infinite dilution, of the sort that decides what wet etches, cleans and polishes dissolve and keep in solution. A complex here has one central atom, and is given in its lowest form found, with whatever number of bound waters that has. Ions and ligands are crossed to fill series, so many of these species would really precipitate, polymerise or react further, or form too slowly to be seen, and none of that is considered.", "series": ["Reduction of M(V) with 1 × chloride, at a net charge of −2, to M(IV), with a proton for each electron", "Reduction of V(V) with 1 × L, at a net charge of −2, to V(IV), with a proton for each electron", "Reduction of V(V) with n × chloride, at a net charge of −2, to V(IV), with a proton for each electron", "Reduction of V(V) with 1 × chloride, at a net charge of q, to V(IV), with a proton for each electron"], "method": {"solvent": "There are two models of the water, both inside a continuum. The fuller one gives each solute 12 explicit outer waters, beyond any that are bound to its centre. The other has no outer waters. The continuum has no hydrogen bonds, and hydrates small or highly charged ions too weakly, so without outer waters a reaction that neutralises charge is often too favourable by many powers of ten.", "structures": "The learned potential OrbMol-v2, with a cheap continuum and corrections from DFT, searched the number of bound waters, the donors, the protons' places, the shape and the conformation. The lowest forms were then relaxed in B3LYP-D4 by PySCF, in C-PCM water with SMD's radii, with def2-SVP on H to F, def2-TZVP on heavier atoms (less the main groups' f functions), and diffuse functions on N, chalcogens and halogens. They were ranked by their free energy in ωB97M-V, the main method, less 8 kJ/mol for each bound water, which is our estimate of its gain from outer waters. The lowest was given outer waters, as were any close second and any likely form with one or two more bound waters, which may last only among outer ones. The lowest of those was then taken, by that method and the potential's vibrations, or by DFT's own where those were in doubt. It's used in every method. The model with no outer waters uses the form from which that cluster was begun, which needn't be its own lowest. Except under its clusters, a species is described below as it is with no outer waters.", "outer_waters": "The learned potential searched about 250 arrangements of the outer waters on that form, and B3LYP-D4 relaxed the whole of the likeliest cluster in which the solute keeps its protons and ligands. Its vibrations are from one-sided differences of DFT's forces, less the potential's estimate of their anharmonic error. A solute X has the chemical potential of X(H₂O)₁₂, less that of (H₂O)₁₂ at a twelfth of the liquid's concentration. One minimum so stands for the liquid's many arrangements. Bound waters may come off as it relaxes, which leaves more than 12 outer ones, and those further ones are subtracted at water's own chemical potential. The solute's conformation isn't searched again among the waters, so it may keep an inner hydrogen bond that they would really open. A free ligand, or an ion with only water's ligands, usually has the mean of two or three independent searches. Any CCSD(T) value with outer waters is ωB97M-V's, plus what CCSD(T) changes in the reaction without them, in which each proton is for this counted as H₃O⁺ less H₂O. There is none if a species has another form among the waters.", "free_energies": "All methods share the terms for nuclear motion: a rigid rotor with B3LYP-D4's unscaled harmonic vibrations, from differences of its forces, with Grimme's free-rotor entropy for modes under about 100 cm⁻¹. Small imaginary wavenumbers, which waters' nearly free turns often give, count as real. The terms include the spin's multiplicity and the symmetry number, which for a complex and its clusters is that of its donors on the nearest ideal polyhedron, halved if it's chiral and its ligand isn't. A linear complex has the whole molecule's, if that is larger. Other forms, conformers and orbital degeneracy aren't counted. Solutes are at 1 mol/L, and water is the pure liquid.", "stand_ins": "So it searched again, with a closed-shell element standing in for the centre, for the forms and outer waters of [VO₃Cl]²⁻, and for the forms and outer waters of [VOCl(OH)₃]²⁻. DFT relaxed both results with the real element, and the second was taken if it was clearly lower or a new form.", "energies": "Final energies are single points by PySCF, in the def2-TZVPD basis with density fitting, in SMD's continuum of water at 25 °C, with SMD18's radii for Br and I and at least 2 Å for each metal. Elements past Kr have def2's scalar-relativistic core potentials, and there is no other relativity, no spin–orbit coupling and no counterpoise correction. The second continuum is C-PCM, with 1.2 times the van der Waals radii (1.32 Å for H, and at least 2.4 Å for metals) and no surface tensions. The values in a vacuum are on the same structures. There most ions with two or more negative charges don't bind their last electrons, which only the basis holds in. Open shells are unrestricted. Several fillings of the centre's open shell were tried where its levels lie close.", "water": "With outer waters, a water molecule's chemical potential is the step from (H₂O)₁₂ to (H₂O)₁₃, by the means of about 16 searches of each. Without them, it's that of one molecule in the continuum, at 55.34 mol/L.", "electrons": "The electron is at the standard hydrogen electrode, with H₂ gas at 1 bar calculated in the same method.", "properties": "Charges, spins and Wiberg's bond orders are of ωB97M-V's orbitals in SMD, in intrinsic atomic orbitals that are built on the free atoms' Hartree–Fock orbitals. The frontier levels are that calculation's too, where the lowest empty one is often a diffuse state, and the dipole is about the centre of mass.", "tests": "Of 464 species that were searched again with twice the starts, 13 came out over 14 kJ/mol lower with outer waters, which is 2.5 powers of ten in a constant, and 13 as much higher. The largest fall was 25 kJ/mol. Of 925 searches of outer waters on ions that had several, 1 ended over 25 kJ/mol above their middle one, or the lower of two. Such a stray is left out, but wouldn't be noticed in a complex with a ligand, which nearly always has only one. In 189 reactions with no outer waters, ωB97M-V/def2-QZVPPD was 2.9 kJ/mol from the main method on average (4.2% of their free energies' mean size). In 189 reactions with no outer waters, ωB97M-V by Psi4 was 0.9 kJ/mol from the main method on average (1.3% of their free energies' mean size).", "runs": "The runs below include those on rival forms, whose warnings needn't apply to the forms that are used."}, "results": [{"model": "with 12 outer waters", "equation": "[VO₃Cl]²⁻ + H₂O + H⁺ + e⁻ ⇌ [VOCl(OH)₃]²⁻", "known_error": "Against 76 potentials that were measured, or follow from measured constants, ωB97M-V's values with 12 outer waters were 0.20 V off on average (34% of their mean size), with a mean error of +0.12. The other methods' average misses were: PBE0-D3(BJ) 0.19, r²SCAN-D4 0.31, CCSD(T) 0.08 (on 12). Between like-charged cases that differ only in the ion or the ligand, the 104 changes were off by 35% of their measured mean size, and 96% of the 83 of 0.2 V or more had the right sign. Within one oxidation state, the 46 changes were off by 14% of their measured mean size, and 100% of the 35 of 0.2 V or more had the right sign. The check of ωB97M-V, whose marks were 0.3 V, 50% and 85%, was passed. For the 2 with this case's charges, the mean error was −0.12. For the 6 with this ligand, the mean error was +0.02, with a standard deviation of 0.19. Too few have this ion to give an error for those.", "scatter": "Independent searches of one solute's outer waters scatter by about 6 kJ/mol, which here is a standard deviation of about 0.08 in the value.", "standard potential against the hydrogen electrode, in V": {"ωB97M-V": 0.7, "PBE0-D3(BJ)": 0.47, "r²SCAN-D4": -0.05}, "agreement": "The 3 methods differ in sign, and span 0.75, or 107% of ωB97M-V's value. They share the structures and the model of the water, whose errors aren't in that spread."}, {"model": "with no outer waters", "equation": "[VO₃Cl]²⁻ + H₂O + H⁺ + e⁻ ⇌ [VOCl(OH)₃]²⁻", "known_error": "Against 76 potentials that were measured, or follow from measured constants, ωB97M-V's values with no outer waters were 0.47 V off on average (83% of their mean size), with a mean error of +0.43. The other methods' average misses were: PBE0-D3(BJ) 0.36, r²SCAN-D4 0.27, LC-ωPBE-D3(BJ) 0.44, CCSD(T) 0.29 (on 12). Between like-charged cases that differ only in the ion or the ligand, the 104 changes were off by 29% of their measured mean size, and 99% of the 83 of 0.2 V or more had the right sign. Within one oxidation state, the 46 changes were off by 18% of their measured mean size, and 100% of the 35 of 0.2 V or more had the right sign. The check of ωB97M-V, whose marks were 0.3 V, 50% and 85%, was missed. For the 2 with this case's charges, the mean error was −0.19. For the 6 with this ligand, the mean error was +0.51, with a standard deviation of 0.38. Too few have this ion to give an error for those.", "standard potential against the hydrogen electrode, in V": {"ωB97M-V": 0.63, "PBE0-D3(BJ)": 0.42, "r²SCAN-D4": -0.05, "LC-ωPBE-D3(BJ)": 0.58}, "agreement": "The 4 methods differ in sign, and span 0.68, or 108% of ωB97M-V's value. They share the structures and the model of the water, whose errors aren't in that spread.", "in_another_continuum": {"ωB97M-V in C-PCM": 0.75}}], "change_per_unit_of_pH_V": -0.059, "free_energy's_parts_kJ_per_mol, with H₂ as the reductant": {"ωB97M-V energy in a vacuum": -173.3, "ωB97M-V SMD solvation": 62.0, "B3LYP-D4 nuclear motion, with spin and symmetry": 50.3, "total with no outer waters": -61.0, "ωB97M-V change to the model with outer waters": -6.6, "total with 12 outer waters": -67.6}, "species": [{"species": "[VO₃Cl]²⁻", "spin": "singlet", "coordination_number": 4, "shape": "tetrahedral", "bonds_to_the_centre": [{"donor": "Cl", "B3LYP-D4_lengths_Å": [2.311], "ωB97M-V_bond_orders": [0.56]}, {"donor": "O", "B3LYP-D4_lengths_Å": [1.667, 1.667, 1.667], "ωB97M-V_bond_orders": [1.5, 1.49, 1.49]}], "ωB97M-V_charges_e": {"V": 1.26, "Cl": -0.6, "O, on average": -0.89}, "ωB97M-V_levels_eV": {"highest filled": -9.329, "lowest empty": 0.884}, "ωB97M-V_dipole_D": 4.55, "ωB97M-V_SMD_solvation_energy_kJ_per_mol": -903.6, "B3LYP-D4_zero_point_energy_kJ_per_mol": 25.7, "symmetry_number": 3, "searched": {"relaxations by the learned potential": 528, "constitutions ranked by DFT": 24, "forms that DFT began to relax": 13}, "B3LYP-D4_harmonic_wavenumbers_cm⁻¹": "185 187 263 333 335 379 854 855 905", "B3LYP-D4_atoms_Å": "V 0.000 0.000 0.000; Cl -0.003 -2.281 -0.372; O 0.943 0.296 1.342; O -1.576 0.479 0.256; O 0.638 0.732 -1.354", "its_clusters_with_outer_waters": [{"hydrogen_bonds_given_to_the_outer_waters": 0, "hydrogen_bonds_taken_from_them": 7, "ωB97M-V_charge_on_them_e": -0.46, "B3LYP-D4_bonds_to_the_centre_Å": {"Cl": [2.276], "O": [1.662, 1.664, 1.679]}, "ωB97M-V_chemical_potential_less_that_with_no_outer_waters_kJ_per_mol": -21.6}], "the_first_cluster's_B3LYP-D4_atoms_Å": "V 0.000 0.000 0.000; Cl 0.651 -2.131 -0.461; O 0.574 0.422 1.503; O -1.661 0.063 -0.002; O 0.624 1.017 -1.181; O -1.850 4.107 -1.432; H -2.413 4.885 -1.555; H -2.206 3.619 -0.637; O 0.880 3.767 -1.103; H 0.850 2.781 -1.088; H -0.061 4.031 -1.205; O 2.299 4.834 0.878; H 1.732 4.480 0.134; H 2.512 5.750 0.643; O -2.656 2.591 0.620; H -2.070 2.683 1.409; H -2.418 1.694 0.291; O -0.925 2.390 2.768; H -0.247 3.068 2.979; H -0.406 1.662 2.351; O -2.740 -0.266 2.547; H -2.363 -0.188 1.639; H -2.383 0.509 3.007; O 1.250 4.063 3.265; H 1.616 4.463 2.436; H 1.342 4.735 3.956; O 4.099 2.687 1.018; H 3.626 2.217 1.747; H 3.585 3.518 0.924; O -1.224 1.879 -3.036; H -0.546 1.515 -2.416; H -1.518 2.705 -2.595; O 3.422 1.183 -1.243; H 3.657 1.713 -0.447; H 2.442 1.113 -1.215; O 2.541 1.558 3.013; H 2.120 2.411 3.252; H 1.856 1.103 2.463; O -3.361 0.159 -3.043; H -2.593 0.784 -3.052; H -3.747 0.232 -3.928"}, {"species": "[VOCl(OH)₃]²⁻", "spin": "doublet", "spins_tried": ["doublet"], "ωB97M-V_⟨S²⟩": 0.76, "coordination_number": 5, "shape": "distorted trigonal bipyramidal", "opposite_each_other": ["Cl and OH"], "bonds_to_the_centre": [{"donor": "Cl", "B3LYP-D4_lengths_Å": [2.52], "ωB97M-V_bond_orders": [0.37]}, {"donor": "O", "B3LYP-D4_lengths_Å": [1.634], "ωB97M-V_bond_orders": [1.76]}, {"donor": "OH", "B3LYP-D4_lengths_Å": [1.924, 1.924, 1.935], "ωB97M-V_bond_orders": [0.59, 0.59, 0.58]}], "ωB97M-V_charges_e": {"V": 1.36, "Cl": -0.73, "OH, on average": -0.62, "O": -0.77}, "ωB97M-V_spin_on_the_centre": 1.08, "most_positive_proton": {"on": "O", "ωB97M-V_charge_e": 0.367, "B3LYP-D4_bond_length_Å": 0.969}, "ωB97M-V_levels_eV": {"highest filled": -8.62, "lowest empty": 0.869}, "ωB97M-V_dipole_D": 3.64, "ωB97M-V_SMD_solvation_energy_kJ_per_mol": -872.3, "B3LYP-D4_zero_point_energy_kJ_per_mol": 113.2, "symmetry_number": 1, "searched": {"relaxations by the learned potential": 264, "constitutions ranked by DFT": 10, "forms that DFT began to relax": 12}, "B3LYP-D4_harmonic_wavenumbers_cm⁻¹": "80 160 192 206 236 254 273 289 333 405 409 471 536 550 734 740 764 930 3779 3782 3795", "B3LYP-D4_atoms_Å": "V 0.000 0.000 0.000; Cl 0.910 0.906 -2.169; O -0.609 0.059 1.836; O -1.574 1.020 -0.429; O 1.712 0.492 0.727; O -0.113 -1.578 -0.407; H -1.573 0.137 1.875; H -1.531 1.304 -1.355; H 2.325 0.688 0.003", "its_clusters_with_outer_waters": [{"hydrogen_bonds_given_to_the_outer_waters": 2, "hydrogen_bonds_taken_from_them": 8, "ωB97M-V_charge_on_them_e": -0.59, "B3LYP-D4_bonds_to_the_centre_Å": {"Cl": [2.494], "O": [1.622], "OH": [1.931, 1.939, 1.943]}, "ωB97M-V_chemical_potential_less_that_with_no_outer_waters_kJ_per_mol": -19.2}], "the_first_cluster's_B3LYP-D4_atoms_Å": "V 0.000 0.000 0.000; Cl 0.140 1.578 -1.926; O -0.305 -0.564 1.834; O -1.883 0.462 -0.032; O 1.600 0.829 0.692; O 0.316 -1.395 -0.765; H -1.140 -1.052 1.961; H -2.103 1.008 -0.801; H 2.149 1.271 0.017; O 1.110 -3.912 0.054; H 0.817 -3.003 -0.185; H 1.253 -3.904 1.031; O 1.005 2.971 2.331; H 0.319 2.555 2.898; H 1.243 2.234 1.718; O -3.326 0.898 2.219; H -2.824 0.800 1.365; H -2.638 1.189 2.853; O 3.498 -4.385 -1.200; H 2.631 -4.228 -0.747; H 3.459 -5.309 -1.489; O 1.606 -4.014 2.780; H 0.908 -4.508 3.237; H 1.543 -3.090 3.143; O 3.405 0.058 2.492; H 3.612 0.856 3.001; H 2.730 0.356 1.813; O 3.179 2.199 -1.407; H 3.299 3.122 -1.135; H 2.273 2.168 -1.781; O -2.918 -1.800 2.542; H -3.098 -2.146 3.429; H -3.196 -0.850 2.559; O -0.905 1.373 3.619; H -0.572 0.990 4.460; H -0.647 0.689 2.941; O 1.402 -1.443 3.631; H 0.739 -1.134 2.940; H 2.222 -0.964 3.362; O -3.295 -1.897 -0.272; H -2.786 -1.049 -0.266; H -3.302 -2.136 0.674; O 0.290 -0.065 5.729; H 0.760 -0.591 5.032; H 0.990 0.421 6.191"}], "run_times": ["a search by a learned potential (OrbMol-v2, with a cheap continuum), with single points by B3LYP-D4 in C-PCM water in PySCF, 2 runs (3 to 14 atoms): 18 to 81 s each on 8 vCPUs (AMD EPYC).", "relaxation of the likeliest forms by B3LYP-D4 in C-PCM water, in PySCF, 3 runs (3 to 8 atoms): 17 to 141 s each on 4 vCPUs (AMD EPYC, Intel Xeon).", "a search by a learned potential (OrbMol-v2, with a cheap continuum), with single points and forces by B3LYP-D4 in C-PCM water in PySCF, 2 runs (12 to 14 atoms): 126 to 159 s each on 8 vCPUs (AMD EPYC, Intel Xeon).", "relaxation of the likeliest forms by B3LYP-D4 in C-PCM water, in PySCF, 3 runs (11 to 12 atoms): 34 to 466 s each on 8 vCPUs (AMD EPYC, Intel Xeon).", "a search by a learned potential (OrbMol-v2, with a cheap continuum and a closed-shell stand-in for the centre), with single points by B3LYP-D4 in C-PCM water in PySCF (14 atoms): 87 s on 8 vCPUs (AMD EPYC).", "a search by a learned potential (OrbMol-v2, with a cheap continuum and a closed-shell stand-in for the centre), with single points and forces by B3LYP-D4 in C-PCM water in PySCF, 2 runs (12 to 14 atoms): 197 to 252 s each on 8 vCPUs (Intel Xeon).", "vibrations by B3LYP-D4 in C-PCM water, in PySCF, 4 runs (2 to 9 atoms): 5 to 250 s each on 4 vCPUs (AMD EPYC, Intel Xeon).", "def2-TZVPD single points in PySCF, in four functionals in SMD water, and in ωB97M-V also in C-PCM and a vacuum, 6 runs (2 to 9 atoms): 5 to 330 s each on 4 vCPUs (AMD EPYC).", "a search for forms with more bound waters by a learned potential (OrbMol-v2, with a cheap continuum), with single points by B3LYP-D4 in C-PCM water in PySCF, 2 runs (11 to 12 atoms): 35 to 57 s each on 8 vCPUs (AMD EPYC).", "a search of outer waters by a learned potential (OrbMol-v2, with a cheap continuum), 2 runs (41 to 45 atoms): 373 to 904 s each on 32 vCPUs (AMD EPYC, Intel Xeon).", "relaxation with outer waters by B3LYP-D4 in C-PCM water, in PySCF, 4 runs (41 to 45 atoms): 753 to 1,466 s each on 16 vCPUs (AMD EPYC, Intel Xeon).", "a search of outer waters by a learned potential (OrbMol-v2, with a cheap continuum), with a closed-shell stand-in for the centre, 2 runs (41 to 45 atoms): 769 to 841 s each on 32 vCPUs (AMD EPYC).", "vibrations with outer waters by B3LYP-D4 in C-PCM water, in PySCF, 3 runs (41 to 45 atoms): 1,665 to 2,028 s each on 32 vCPUs (AMD EPYC).", "def2-TZVPD single points in PySCF, in three functionals in SMD water, 2 runs (41 to 45 atoms): 728 to 1,106 s each on 16 vCPUs (AMD EPYC).", "relaxation by B3LYP-D4 in C-PCM water, in PySCF (2 atoms): 17 s on 4 vCPUs (AMD EPYC)."]}